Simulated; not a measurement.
{"material": "amorphous Ge₃₆Te₄₂Se₂₂", "nominal_atomic_percent": {"Ge": 36.0, "Se": 22.0, "Te": 42.0}, "how_its_cells_were_made": "A learned potential (a NEP) cooled 6 melts of about 100 atoms (starting temperature 1200 K) at 0.7 K/ps, under 0.3 GPa, and another, PET-MAD, annealed them. VASP, in r²SCAN+rVV10 without spin, then relaxed each glass's atoms and volume at 0 K. The melts were cooled under a load, which was chosen to bring six trial glasses near their measured densities. So fast a quench leaves more disorder than a real glass has, and the composition may really crystallise or unmix.", "cell": "Number 4 of 6. One cell's values scatter about the glass's.", "atoms_in_the_cell": {"Ge": 36, "Se": 22, "Te": 42}, "structure": {"method": "A learned potential's quench, last relaxed in r²SCAN+rVV10 by our DFT code.", "cubic_cell_side_angstrom": 14.664, "positions_angstrom": {"Ge": [[3.52, 4.34, 11.99], [1.96, 14.12, 0.59], [8.91, 2.04, 5.07], [9.84, 4.33, 12.98], [0.16, 13.33, 11.29], [5.04, 13.05, 0.47], [9.28, 12.47, 10.32], [11.93, 0.16, 3.46], [5.47, 10.18, 4.14], [11.38, 9.41, 0.06], [5.9, 3.65, 6.64], [2.21, 5.02, 2.79], [9.48, 2.05, 1.08], [1.07, 10.35, 9.2], [11.1, 4.62, 9.4], [10.52, 6.1, 1.0], [2.94, 12.78, 3.73], [12.24, 9.75, 8.35], [1.98, 10.03, 5.69], [2.29, 1.99, 0.99], [4.04, 1.82, 9.71], [12.47, 1.23, 10.62], [8.07, 8.14, 8.46], [4.78, 5.31, 8.49], [4.63, 8.29, 11.32], [3.73, 7.12, 14.56], [5.09, 6.89, 6.02], [10.94, 9.52, 2.49], [0.86, 1.44, 4.3], [12.72, 12.07, 11.84], [7.7, 0.46, 6.59], [2.18, 7.63, 11.35], [7.97, 10.76, 0.72], [0.86, 2.67, 9.49], [9.04, 11.64, 7.13], [4.62, 10.72, 14.43]], "Se": [[12.09, 7.21, 14.18], [6.05, 9.3, 1.08], [0.21, 8.95, 10.94], [14.23, 0.1, 9.43], [9.31, 9.88, 13.63], [5.11, 4.85, 4.75], [11.27, 2.0, 4.84], [2.42, 8.95, 7.88], [4.86, 13.96, 2.67], [13.96, 11.36, 7.94], [10.59, 13.0, 8.29], [9.11, 11.02, 2.79], [14.03, 0.84, 2.51], [2.69, 2.26, 7.83], [1.83, 14.28, 5.39], [2.83, 2.53, 3.37], [5.57, 3.59, 10.26], [5.31, 6.48, 12.72], [3.78, 14.28, 13.55], [5.53, 7.61, 9.19], [5.52, 1.3, 6.11], [2.33, 1.91, 11.39]], "Te": [[10.48, 7.14, 3.36], [13.08, 5.32, 10.91], [8.27, 5.96, 14.48], [2.04, 10.42, 14.24], [5.68, 10.58, 12.02], [5.32, 14.2, 9.76], [13.43, 2.92, 12.34], [13.43, 7.41, 8.31], [2.3, 5.57, 9.61], [2.37, 12.18, 10.6], [4.06, 11.76, 5.99], [12.0, 12.79, 5.06], [13.02, 10.75, 3.53], [11.07, 14.15, 11.98], [1.26, 5.39, 5.87], [9.04, 7.63, 10.98], [11.26, 10.14, 10.78], [7.71, 12.86, 5.26], [13.08, 11.37, 14.35], [11.41, 5.91, 7.16], [1.43, 6.05, 13.36], [14.36, 3.11, 5.99], [8.52, 4.2, 6.49], [11.51, 3.69, 1.23], [8.39, 2.03, 13.37], [0.13, 7.84, 2.16], [10.75, 14.44, 1.22], [3.52, 8.19, 4.3], [0.54, 3.96, 0.88], [7.55, 2.07, 2.85], [8.69, 4.97, 10.44], [10.33, 9.43, 6.55], [7.84, 0.48, 9.32], [7.31, 10.74, 8.86], [11.08, 2.15, 8.66], [4.61, 2.7, 14.55], [7.5, 13.14, 14.38], [14.32, 7.42, 4.84], [14.52, 14.55, 13.58], [7.16, 8.4, 5.32], [1.74, 10.42, 2.35], [4.67, 5.05, 1.37]]}}, "density": {"method": "The volume that VASP's r²SCAN+rVV10 gave after the learned potential's quench.", "known_error": "It was about 4% under the measured density in 32 chalcogenide glasses and films.", "g_per_cm3": 5.11}, "thermal_conductivity": {"method": "Calculated by the harmonic theory of Allen and Feldman, in r²SCAN+rVV10 without spin, by our plane-wave PAW DFT code. That relaxed the cell's atoms again at its volume, to 0.003 eV/Å, and found its force constants by perturbation theory, at 300 eV and Γ. They were interpolated to 4×4×4 wavevectors. The long-ranged forces of the Born charges are left out in this cell, where the filled and empty levels at that k-point, which may be a defect's, lie within 0.5 eV, and the levels there are smeared by 0.05 eV. A mode's diffusivity sums its couplings to the others by the heat flux, and we gave that sum's delta function a Gaussian's standard deviation of 0.33 meV, which is four spacings of the lower half of the modes. The modes have Bose–Einstein statistics, and the structure is frozen at every temperature. Anharmonicity, the long free paths of sound waves, any electrons' heat and a film's interfaces are left out.", "known_error": "It usually reads low, and it failed its check on changes. For about 35 chalcogenide glasses and films at room temperature, it gave a median of about 0.75 of the measured value, and 0.6 to 1.15 for eight in ten. Most bulk selenides read about 0.7, as did Ge₂Sb₂Te₅, the best-measured film, while one laboratory's films and two Te-rich glasses mostly read high. It followed the changes among bulk Ge–Ga–Se glasses, but among like tellurides it did worse than assuming none. Other temperatures are unchecked, and many such glasses soften or crystallise below 600 K.", "at_300_k_w_per_m_k": 0.14, "along_x_y_and_z_at_300_k_w_per_m_k": [0.131, 0.169, 0.121], "by_temperature_w_per_m_k": {"100 K": 0.131, "150 K": 0.137, "200 K": 0.139, "250 K": 0.14, "300 K": 0.14, "400 K": 0.141, "500 K": 0.141, "600 K": 0.141}}, "run_times": ["r²SCAN+rVV10 relaxation, perturbation theory and Allen–Feldman sums in our DFT code (100 atoms): 1,130 s on 16 vCPUs (AMD EPYC)."]}